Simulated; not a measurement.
{"formula": "Na2LiAlSb2", "space_group": "Ibam", "property": "relaxed structure and formation energy", "method": {"name": "r²SCAN+rVV10", "program": "dft"}, "notes": ["A learned potential took the relaxation's first steps, and DFT finished it. No distortion of lower symmetry was looked for, except any that an order of spins or orbitals brings, so the crystal may be unstable against one.", "The values with spin–orbit coupling rest on a further run, with no atom moved. All the others leave it out.", "The hull is built from a list of measured and predicted phases of these elements, in the same method. Most of those were relaxed by a learned potential and then loosely by DFT, which in a few left the potential's cell as it was.", "The formation energy is relative to bcc Na, bcc Li, fcc Al and rhombohedral Sb.", "Our list of phases has no other structure of this formula, so none was compared.", "Without spin–orbit coupling, a narrow gap in r²SCAN+rVV10 of a compound of Sb, Te, Hg or Tl can be too wide as well as too narrow.", "With spin–orbit coupling a gap in r²SCAN+rVV10 is usually too narrow, so it needn't be nearer the real one than the gap without."], "values": {"formation_energy_eV_per_atom": -0.576, "energy_above_hull_meV_per_atom": 0, "cohesive_energy_eV_per_atom": 2.78, "band_gap_eV": 0.91, "gap_is_direct": false, "least_direct_gap_eV": 1.15, "density_g_per_cm3": 3.6, "volume_Å3_per_atom": 24.89, "magnetic_order": "none", "formation_energy_with_spin_orbit_eV_per_atom": -0.576, "band_gap_with_spin_orbit_eV": 0.72, "least_direct_gap_with_spin_orbit_eV": 1.01, "dimensions_of_bonding": 3, "is_polar": false, "nearest_neighbours_Å": {"Al–Sb": 2.72, "Li–Sb": 2.84, "Na–Sb": 3.18}, "neighbours": {"Na": "5 Sb at 3.18 to 3.39 Å, 2 Li at 3.37 Å, 2 Al at 3.46 Å and 4 Na (2 at 3.84 and 2 at 3.95 Å)", "Li": "4 Sb at 2.84 Å, 2 Al at 3.12 Å, 2 Li at 3.25 Å and 4 Na at 3.37 Å", "Al": "4 Sb at 2.72 Å, 2 Li at 3.12 Å, 2 Al at 3.25 Å and 4 Na at 3.46 Å", "Sb": "2 Al at 2.72 Å, 2 Li at 2.84 Å and 5 Na at 3.18 to 3.39 Å"}, "lowest_mixture_of_other_formulas": [{"formula": "Na7Al2Sb5", "space_group": "P2_1/m", "share_of_atoms": 0.636, "formation_energy_eV_per_atom": -0.508, "structure_is_from": "the Materials Project"}, {"formula": "Li3AlSb2", "space_group": "I-42d", "share_of_atoms": 0.273, "formation_energy_eV_per_atom": -0.583, "structure_is_from": "our own calculations"}, {"formula": "NaLi2Sb", "space_group": "Fm-3m", "share_of_atoms": 0.061, "formation_energy_eV_per_atom": -0.693, "structure_is_from": "the Materials Project"}, {"formula": "Al", "share_of_atoms": 0.03}], "energy_above_that_mixture_meV_per_atom": -52}, "structure": {"cell": {"a": 6.241, "b": 14.727, "c": 6.5}, "sites": [["Na", "8j", 0.2355, 0.1742, 0], ["Li", "4a", 0, 0, 0.25], ["Al", "4b", 0.5, 0, 0.25], ["Sb", "8j", 0.2325, 0.39, 0]], "relaxed_in": "r²SCAN+rVV10", "before_relaxation": {"source": "a calculated one from the Alexandria database", "space_group": "Ibam", "cell": {"a": 6.269, "b": 14.94, "c": 6.6}, "sites": [["Na", "8j", 0.2357, 0.174, 0], ["Li", "4a", 0, 0, 0.25], ["Al", "4b", 0.5, 0, 0.25], ["Sb", "8j", 0.2321, 0.3901, 0]]}}, "notes_on_the_results": {"notes": ["The relaxed crystal is itself among the listed phases, one from Alexandria.", "No moments survive from a start with parallel spins.", "The band gap is indirect, from Γ to a point near k = (0, 1, 0.14). The least direct gap lies at the zone-boundary point k = (0, 1, 0). Here k is in the reciprocal axes of the conventional cell."], "on_the_method": {"known_error": "On compounds with a large volume per atom in our tests, it missed measured formation enthalpies by 0.06 eV per atom and volumes by 1.7% on average. Its competing phases and elements may have used any of our builds. Put on one zero, their energies agreed within 0.13 meV per atom in nine of ten, but about one magnetic run in fifty ended in another state."}}, "run_times": {"relaxation_and_ground_state": ["The learned potential PET-MAD, first guess at the structure, which DFT may not use (12 atoms): 19 s on 4 vCPUs (AMD EPYC).", "r²SCAN+rVV10 single point, 3 runs (12 atoms): from 13 s (48 k-points) to 18 s (32 k-points, spin-polarised) on 4 vCPUs (Intel Xeon), summing to 45 s.", "r²SCAN+rVV10 relaxation (12 atoms, 64 k-points, 5 steps): 15 s on 16 vCPUs (Intel Xeon).", "r²SCAN+rVV10 single point with band energies (12 atoms, 75 k-points, bands at 96 k-points): 12 s on 16 vCPUs (Intel Xeon).", "r²SCAN+rVV10 single point with band energies (12 atoms, 75 k-points, bands at 18 k-points): 19 s on 4 vCPUs (Intel Xeon).", "r²SCAN+rVV10+SOC single point with band energies, 2 runs (12 atoms, 48 k-points): 12 s (bands at 12 k-points) and 16 s (with a search for the band edges over many further k-points) on 16 vCPUs (Intel Xeon).", "Together these used 20 vCPU-minutes."]}}